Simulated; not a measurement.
{"formula": "Hf3BSe3", "space_group": "P2_1/m", "property": "Bader charges", "method": {"name": "r²SCAN, with Bader's analysis of the density", "program": "our DFT code", "known_error": "In our tests on over 100 crystals, our DFT code's and VASP's mean charges of an element differed by 0.01 e in the median, and by about 0.3 e at most, in perchlorates, where our DFT code's match a calculation with all the electrons."}, "notes": ["Sites are numbered by element in the order of the structure's list, and are given only where an element's atoms differ by 0.05 e or more.", "A Bader charge is not an oxidation state: in a salt it's usually smaller, and in an alloy it also counts how the atoms share the space.", "Our own script averages the atoms' charges, and gives any maximum of the density on a bond between two like atoms of a non-metal or metalloid to those atoms.", "Electrons between the atoms, as in an electride, count as an atom's unless the density has a maximum there.", "The values leave out spin–orbit coupling."], "values": {"mean_charges_e": {"Hf": 1.87, "B": -2.22, "Se": -1.13}, "charges_of_unlike_sites_e": {"Hf1": 1.8, "Hf2": 1.94, "Hf3": 1.85, "Se1": -1.13, "Se2": -1.22, "Se3": -1.03}, "mean_basin_volumes_Å3": {"Hf": 13.3, "B": 17.5, "Se": 27.8}}, "structure": {"cell": {"a": 7.498, "b": 3.61, "c": 10.407, "beta": 90.61}, "sites": [["Hf", "2e", 0.1007, 0.25, 0.389], ["Hf", "2e", 0.121, 0.25, 0.849], ["Hf", "2e", 0.6707, 0.25, 0.3775], ["B", "2e", 0.1196, 0.25, 0.6223], ["Se", "2e", 0.1369, 0.25, 0.1255], ["Se", "2e", 0.6195, 0.25, 0.6315], ["Se", "2e", 0.6257, 0.25, 0.1259]], "relaxed_in": "r²SCAN", "starting_structure": "a calculated one from the Alexandria database"}, "ground_state": {"method": "r²SCAN", "program": "our DFT code", "energy_above_hull_meV_per_atom": 3, "magnetic_order": "none"}, "run_times": {"this_property": ["Our DFT code, r²SCAN single point with Bader charges (14 atoms, 330 k-points): 20 s on 16 vCPUs (AMD EPYC)."]}}